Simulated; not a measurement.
{"formula": "GdBO3", "space_group": "C2/c", "property": "dielectric response", "method": {"name": "r²SCAN finite displacements for the vibrations and the Born charges, by forces and Berry phases, and HSE06 perturbation theory for the electronic permittivity, at 0 K, in its magnetic order and averaged over that order's domains", "program": "dft", "known_error": "In our tests of this method on magnetic insulators in which HSE06 gave a value, most of them with a U, the electronic permittivity was typically 5% from the measured one (12 crystals, whose mean errors reached 10%), and the static one typically 7% (15, many measured at room temperature, whose mean errors reached 21%)."}, "notes": ["Perturbation theory here doesn't take r²SCAN with spin, so the electronic permittivity is HSE06's, on the same structure.", "The indices and the reflectance, at normal incidence, hold well below the gap and above the vibrations, and the polarisability is by Clausius and Mossotti's relation. A single permittivity is a mean over directions, and the single index and the reflectance follow from the mean electronic permittivity. The principal indices are listed lowest first, and the birefringence is their spread.", "Tensors have x along a and y in the plane of a and b, and a Born tensor is that of the atom at its site's listed position, with a row for each direction of the field. An element's sites are numbered in the structure's order.", "The listed frequencies are harmonic, at Γ and transverse, with each degenerate set given once. Stability away from Γ wasn't calculated.", "The remaining notes are on the crystal's structure and ground state.", "The gap in r²SCAN is typically 20 to 30% too narrow, by our tests.", "r²SCAN can choose the wrong magnetic order, or give one to a crystal that really has none."], "caution": "The crystal's structure or ground state is in some doubt; see the notes after the results.", "structure": {"cell": {"a": 11.48, "b": 6.638, "c": 9.675, "beta": 112.89}, "sites": [["Gd", "4c", 0.25, 0.25, 0], ["Gd", "8f", 0.0858, 0.2433, 0.4993], ["B", "4e", 0, 0.8208, 0.25], ["B", "8f", 0.1185, 0.4637, 0.247], ["O", "4e", 0, 0.3692, 0.25], ["O", "8f", 0.0475, 0.0691, 0.8898], ["O", "8f", 0.1062, 0.3105, 0.7479], ["O", "8f", 0.1257, 0.409, 0.1058], ["O", "8f", 0.2205, 0.409, 0.3868]], "relaxed_in": "r²SCAN", "starting_structure": "a calculated one from the Materials Project"}, "values": {"static_permittivity": 12.0, "electronic_permittivity": 3.32, "ionic_permittivity": 8.67, "refractive_index": 1.82, "principal_refractive_indices": [1.817, 1.818, 1.832], "birefringence": 0.015, "reflectance_below_the_gap": 0.085, "electronic_polarisability_Å3_per_formula_unit": 5.89, "static_permittivity_tensor": [[13.2, 0, 0.21], [0, 13.1, 0], [0.21, 0, 9.66]], "electronic_permittivity_tensor": [[3.3, 0, 0.01], [0, 3.3, 0], [0.01, 0, 3.36]], "born_charges_e": [{"site": "Gd1", "mean": 3.95, "tensor": [[4.23, -0.34, 0.27], [-0.34, 3.8, -0.14], [0.21, -0.11, 3.82]]}, {"site": "Gd2", "mean": 3.9, "tensor": [[3.85, -0.16, -0.08], [-0.16, 4.03, -0.06], [-0.08, -0.05, 3.81]]}, {"site": "B1", "mean": 2.51, "tensor": [[2.24, 0, 0.01], [0, 2.29, 0], [0, 0, 3.01]]}, {"site": "B2", "mean": 2.53, "tensor": [[2.29, -0.02, -0.01], [-0.03, 2.26, 0], [-0.01, 0, 3.03]]}, {"site": "O1", "mean": -2.07, "tensor": [[-2.56, 0, 0.01], [0, -1.33, 0], [-0.01, 0, -2.32]]}, {"site": "O2", "mean": -2.17, "tensor": [[-1.87, 0.01, -0.02], [-0.01, -2.42, 0.59], [-0.02, 0.66, -2.23]]}, {"site": "O3", "mean": -2.09, "tensor": [[-1.66, -0.54, 0], [-0.54, -2.26, 0.01], [0.02, -0.01, -2.34]]}, {"site": "O4", "mean": -2.18, "tensor": [[-2.28, 0.25, 0.5], [0.25, -2.0, -0.29], [0.56, -0.33, -2.27]]}, {"site": "O5", "mean": -2.17, "tensor": [[-2.27, 0.25, -0.52], [0.22, -1.99, 0.3], [-0.58, 0.33, -2.26]]}], "infrared_active_frequencies_cm-1": [88, 88, 115, 125, 140, 141, 148, 150, 200, 202, 205, 206, 232, 236, 248, 262, 277, 318, 372, 384, 390, 395, 410, 417, 469, 478, 561, 566, 608, 637, 666, 679, 692, 710, 768, 823, 831, 894, 899, 974, 988, 990, 997, 1020, 1025], "permittivity_that_each_adds": [0.0, 0.0, 0.0, 0.02, 0.27, 0.06, 0.14, 0.23, 0.0, 0.29, 2.19, 2.37, 0.01, 0.49, 0.0, 0.13, 0.04, 0.98, 0.02, 0.0, 0.06, 0.06, 0.0, 0.01, 0.0, 0.0, 0.0, 0.0, 0.0, 0.0, 0.0, 0.0, 0.01, 0.0, 0.0, 0.39, 0.38, 0.02, 0.03, 0.01, 0.01, 0.42, 0.0, 0.0, 0.02], "other_optical_frequencies_cm-1": [116, 130, 141, 144, 153, 157, 204, 247, 248, 260, 261, 285, 291, 296, 373, 377, 388, 406, 409, 416, 421, 496, 506, 562, 566, 616, 648, 671, 679, 701, 715, 768, 827, 831, 897, 899, 974, 990, 1002, 1020, 1022, 1183], "highest_polar_longitudinal_frequency_cm-1": 1186}, "measured": ["Measured on GdBO3 (phase not stated): refractive index 1.831 (at 589 nm, greatest principal value).", "Measured on GdBO3 (phase not stated): refractive index 1.822 (at 589 nm, middle principal value)."], "ground_state": {"method": "r²SCAN", "program": "dft", "energy_above_hull_meV_per_atom": 0, "magnetic_order": "antiferromagnetic", "kind_of_order_is_decided_in_this_method": false}, "notes_on_the_results": {"notes": ["Of the 8.67 that the ions add to the mean permittivity, 2.37 comes from the vibration at 206 cm⁻¹ (kinetic energy 54% O and 37% Gd), 2.19 from that at 205 cm⁻¹ (59% O and 32% Gd) and 0.98 from that at 318 cm⁻¹ (77% O and 16% Gd). The lowest vibration that adds 0.1 or more is at 140 cm⁻¹ (93% Gd), and adds 0.27. The polar vibrations' mean frequency, weighted by what each adds and taken over inverse squares, is 224 cm⁻¹.", "The lowest optical vibration's kinetic energy is 97% Gd, and the highest one's 72% B and 28% O.", "The structure's symmetry forbids piezoelectricity.", "For comparison, the crystal was relaxed again and calculated wholly in PBEsol. Its volume there is 1.4% smaller. Its gap on the k-mesh is then 3.47 eV. That gives a mean electronic permittivity of 3.83 and a static one of 13.0, with the lowest vibration at 86 cm⁻¹. That relaxation, and any run in PBEsol with phonons or Berry phases, count in this record's times, but not in its values.", "The remaining notes are on the crystal's structure and ground state.", "The magnetic order is undecided, since the lowest states are too close to rank with confidence.", "The gap depends on the order: in r²SCAN and on the same k-points, another state, with a net moment of 2.3 μB per formula unit, has a gap that is 0.08 eV narrower."]}, "run_times": {"this_property": ["r²SCAN finite-difference Γ-point phonons with their ground state (30 atoms, 30 k-points, spin-polarised): 45 min on 16 vCPUs (AMD EPYC).", "r²SCAN single point with Berry-phase polarisation, 95 runs (30 atoms, 48 k-points, spin-polarised): 29 to 48 s each on 16 vCPUs (AMD EPYC), summing to 58 min.", "HSE06 single point (30 atoms, 15 k-points, spin-polarised): 64 s on 16 vCPUs (AMD EPYC).", "HSE06 DFPT permittivity and Born charges with their ground state (30 atoms, 15 k-points, further k-points of its own for the field's response, spin-polarised): 8.4 min on 32 vCPUs (AMD EPYC).", "PBEsol single point, 2 runs (30 atoms, spin-polarised): 16 s (30 k-points) and 57 s (144 k-points) on 16 vCPUs (AMD EPYC).", "PBEsol relaxation (30 atoms, 30 k-points, spin-polarised, 6 steps): 28 s on 16 vCPUs (AMD EPYC).", "PBEsol single point with band energies, 2 runs (30 atoms, 144 k-points, spin-polarised): 81 s (bands at 61 k-points) and 2.3 min (bands at 134 k-points) on 16 vCPUs (AMD EPYC).", "PBEsol DFPT Γ-point phonons, permittivity and Born charges with their ground state (30 atoms, 30 k-points, further k-points of its own for the field's response, spin-polarised): 4.6 min on 16 vCPUs (AMD EPYC).", "Together these used 35 vCPU-hours."]}}